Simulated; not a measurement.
{"formula": "LiCrP2O7", "space_group": "P2_1", "property": "surface energy and band edges", "of": {"face": "(0 1 0)", "terminations": ["half a plane of Cr, with O at 0.28 Å beneath it as cut", "half a plane of Cr, with O at 0.50 Å beneath it as cut"]}, "method": {"name": "r²SCAN+U (U = 1 eV on Cr) on a slab, with HSE06 for the band edges that are marked so", "program": "dft"}, "notes": ["The cut leaves half of one plane on each side, and a face that ends in a whole plane can have very different values.", "The cut breaks 9.5 Cr–O (1.95 to 2.01 Å) and 3.2 Li–O (1.95 Å) bonds per nm², for the two new faces together.", "The slab's two sides differ, so its energy and stress are their means, and any pair of numbers is in the order of the terminations.", "With a U, the d or f electrons at a face may have several states, and no other was sought.", "The slab is bare and stoichiometric. A learned potential (PET-OMat) chose its cut and starting positions, from which r²SCAN+U relaxed it, with its middle held.", "The remaining notes are on the crystal's structure and ground state.", "In our tests on oxides, the gap in r²SCAN with a U missed measured ones by 0.5 eV on average, and was about as often too wide as too narrow.", "r²SCAN+U can choose the wrong magnetic order, or give one to a crystal that really has none."], "caution": "Some of these results are doubtful; see the notes after them.", "structure": {"cell": {"a": 4.791, "b": 8.01, "c": 6.94, "beta": 108.9}, "sites": [["Li", "2a", 0.1782, 0, 0.1754], ["Cr", "2a", 0.2161, 0.3645, 0.2287], ["P", "2a", 0.2082, 0.0812, 0.5852], ["P", "2a", 0.4021, 0.6847, 0.0219], ["O", "2a", 0.0629, 0.5431, 0.3573], ["O", "2a", 0.1313, 0.1712, 0.3819], ["O", "2a", 0.1854, 0.8291, 0.9776], ["O", "2a", 0.2492, 0.5165, 0.0111], ["O", "2a", 0.3944, 0.9273, 0.5864], ["O", "2a", 0.3952, 0.183, 0.1067], ["O", "2a", 0.4022, 0.2159, 0.7463]], "relaxed_in": "r²SCAN+U (U = 1 eV on Cr)", "starting_structure": "a measured one from the Crystallography Open Database", "slab": {"atoms": 132, "thickness_A": 24.0, "surface_cell": {"a": 6.94, "b": 9.58, "gamma": 71.1}}}, "values": {"mean_surface_energy_J_per_m2": null, "ionisation_energy_eV": null, "electron_affinity_eV": null}, "ground_state": {"method": "r²SCAN+U", "program": "dft", "energy_above_hull_meV_per_atom": 0, "magnetic_order": "ferromagnetic", "kind_of_order_is_decided_in_this_method": false}, "notes_on_the_results": {"notes": ["The slab, or the cell that it's set against, may not have kept the crystal's state of spins and orbitals, since the slab has under a quarter of that cell's gap. So its figures are unreliable, and none is given as a value.", "The remaining notes are on the crystal's structure and ground state.", "The magnetic order is undecided, since the lowest states are too close to rank with confidence.", "The gap depends on the order: in r²SCAN+U and on the same k-points, another state, with opposed spins and no net moment, has a gap that is 0.31 eV wider."], "on_the_method": {"known_error": "None applies, since it gives no value."}}, "run_times": {"this_property": ["The learned potential PET-OMat, first guess at the structure, which DFT may not use (22 atoms): 15 s on 4 vCPUs (AMD EPYC).", "The learned potential PET-OMat, screening and relaxations of candidate slabs, 5 runs: from 3.0 min (at most 96 atoms, 1 face) to 13 min (at most 96 atoms, 13 faces) on 16 vCPUs (AMD EPYC), summing to 30 min.", "r²SCAN+U single point, 19 runs (spin-polarised): from 13 s (22 atoms, 60 k-points) to 24 min (132 atoms, 48 k-points, cell with vacuum) on 16 vCPUs (AMD EPYC), summing to 76 min.", "r²SCAN+U relaxation in a fixed cell, 7 runs (spin-polarised, cell with vacuum): from 50 s (44 atoms, 8 k-points, 6 steps) to 16 min (132 atoms, 24 k-points, 9 steps) on 16 vCPUs (AMD EPYC), summing to 35 min.", "r²SCAN+U single point with band energies, 3 runs (spin-polarised, cell with vacuum): from 1.8 min (66 atoms, 15 k-points, bands at 22 k-points) to 18 min (132 atoms, 48 k-points, bands at 17 k-points) on 16 vCPUs (AMD EPYC), summing to 23 min.", "r²SCAN+U single point with band energies, 2 runs (22 atoms, bands at 1 k-point, spin-polarised): 21 s (24 k-points) and 28 s (45 k-points) on 4 vCPUs (AMD EPYC).", "HSE06 single point with band energies (22 atoms, 24 k-points, bands at 3 k-points, spin-polarised): 42 s on 16 vCPUs (AMD EPYC).", "HSE06 single point, 3 runs (spin-polarised, cell with vacuum): from 1.9 min (44 atoms, 6 k-points) to 13 min (88 atoms, 9 k-points) on 16 vCPUs (AMD EPYC), summing to 17 min.", "Together these used 48 vCPU-hours.", "These runs were for 4 cuts of its faces together."]}}